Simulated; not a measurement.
{"formula": "PbAs2O6", "space_group": "P-31m", "property": "point defect", "of": {"defect": "O vacancy"}, "method": {"name": "HSE06 supercell at one k-point, with the atoms held where r²SCAN left them after a search in PBEsol, and corrected for its size", "program": "VASP 6.6.1, with our DFT code for the band gap and the permittivities, and pydefect 0.10.1 for the correction", "known_error": "Seven anion vacancies' levels were 0.5 eV from measured ones on average."}, "notes": ["Charges from +2 to −2 were calculated, in a supercell of 72 atoms whose images lie 9.8 Å apart. There, at one mean-value k-point, away from Γ, VASP relaxed 13 defect structures with PBEsol, and then, with r²SCAN, the best at each charge that the defect held. A relaxation stops, often at its first step in the second functional, once it is predicted to gain under 4 meV more in the first or 8 meV in the second, and that gain is counted. One that runs out of steps may have up to 50 meV left. The size correction (after Kumagai and Oba) uses a static permittivity of 15 to 26 by axis.", "In such a compound of Pb, HSE06's gap may be too wide as well as too narrow, and the levels' depths err with it.", "The remaining notes are on the crystal's structure and ground state.", "The gap in r²SCAN is typically 20 to 30% too narrow, by our tests.", "With spin–orbit coupling a gap in r²SCAN is usually too narrow, so it needn't be nearer the real one than the gap without."], "values": {"host_band_gap_eV": 3.86, "stable_charges": [2, 0, -2], "further_charges_may_be_stable": true, "transition_levels": [{"charges": "+2/0", "above_valence_band_eV": 2.23, "below_conduction_band_eV": 1.63}, {"charges": "0/-2", "above_valence_band_eV": 2.5, "below_conduction_band_eV": 1.36}]}, "structure": {"cell": {"a": 4.889, "c": 5.528}, "sites": [["Pb", "1a", 0, 0, 0], ["As", "2d", "1/3", "2/3", 0.5], ["O", "6k", 0.3841, 0, 0.3127]], "relaxed_in": "r²SCAN", "starting_structure": "a calculated one from the Materials Project"}, "ground_state": {"method": "r²SCAN", "program": "our DFT code", "energy_above_hull_meV_per_atom": 0, "magnetic_order": "none"}, "notes_on_the_results": {"notes": ["VASP then ran HSE06 on five of the defect's structures and on the perfect cell, with the atoms held. Those are the states that were stable in r²SCAN or might become so, and the hybrid hasn't tested any other charge. The valence-band top is the perfect cell's highest level, moved by r²SCAN's step from its k-point to the true top, and the gap of 3.9 eV is HSE06's by our DFT code. These values leave out spin–orbit coupling, which narrows the ground state's gap by 0.17 eV.", "As the Fermi level rises through the gap, the defect's charge goes from +2 to 0, then −2. (+2/0) lies 2.23 eV above the valence-band top and 1.63 eV below the conduction-band bottom. It takes more than one electron at once (negative U), and there the charge +1 lies 0.20 eV higher. (0/−2) lies 2.50 eV above the valence-band top and 1.36 eV below the conduction-band bottom. It takes more than one electron at once, but there the charge −1 lies 0.05 eV higher, so near that a negative U isn't shown.", "Counting from the valence-band top, the study from r²SCAN's energies, in the same gap, has (+2/0) at 2.02 eV; (0/−2) at 2.48 eV.", "At a charge of +2, its 2 nearest As (at first 1.84 Å away) move about 0.25 Å outwards. At a charge of 0, its 2 nearest As (at first 1.84 Å away) move about 0.05 Å inwards. At a charge of −2, its 2 nearest As (at first 1.84 Å away) move by under 0.05 Å on average."]}, "run_times": {"this_property": ["Our DFT code, r²SCAN single point (9 atoms, 81 k-points): 6 s on 4 vCPUs (Intel Xeon).", "Our DFT code, HSE06 single point with band energies (9 atoms, 4×4×4 k-mesh, bands at 1 k-point): 9 s on 16 vCPUs (Intel Xeon).", "Our DFT code, r²SCAN single point with band energies (9 atoms, 6×6×6 k-mesh, bands at 4 k-points): 6 s on 4 vCPUs (Intel Xeon).", "Our DFT code, r²SCAN DFPT Γ-point phonons, permittivity and Born charges with their ground state (9 atoms, 81 k-points, further k-points of its own for the field's response): 8 s on 16 vCPUs (AMD EPYC).", "pydefect, finite-size charge corrections, 18 runs: 1 to 3 s each on 4 vCPUs, summing to 38 s.", "Its runs, timed or not, include those on the perfect crystal, and the semilocal search for the defect's structures."]}}